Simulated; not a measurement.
{"series": "Defects on C's site in 4H-SiC, at a charge of +2, as scatterers of heat", "what_changes": "the guest", "about": "These values are gathered from the members' own records, and the series may have further members that aren't given here. A pair of members is compared in the methods that have both. The methods disagree on it if two put it in opposite orders, each by more than any stated margin, and it's otherwise too close to tell if one is within that margin. Signs are counted likewise. A percentage is null where the mean size is within the margin. Agreement between methods doesn't show that they're right.", "quantities": [{"quantity": "the thermal resistivity that 1e20 defects per cm³ add at 300 K, in m K/kW", "methods_and_checks": ["Each value is from VASP's force constants in that method, our T-matrix for one defect, and phono3py's Boltzmann equation, with our own sum over the three lowest branches. HSE06 and PBEsol take part of their force constants from r²SCAN, so the three aren't independent. Scattering by free carriers is left out, and for dopants that give them the measured added resistivity is typically four times r²SCAN's. For other impurities r²SCAN's is typically off by a factor of 1.6, either way. Both missed our pass mark of 1.5. Defects nearly always lower the conductivity, so the tally of signs says little here."], "members": [{"member": "a vacancy, at 2a (0, 0, 0.1874)", "r²SCAN": 3.27, "HSE06": 3.24, "PBEsol": 3.59}, {"member": "a vacancy, at 2b (0.3333, 0.6667, 0.4381)", "r²SCAN": 3.34, "HSE06": 3.3, "PBEsol": 3.64}, {"member": "O", "note": "It's at 2b (0.3333, 0.6667, 0.4381).", "r²SCAN": 1.95, "HSE06": 1.85, "PBEsol": 1.83}, {"member": "Na", "note": "It's rough in HSE06 and PBEsol, for a reason that its own record gives. It's at 2b (0.3333, 0.6667, 0.4381). In r²SCAN the guest has moved 1.2 Å off the site of the C that it replaces, so it isn't a plain substitution, and is more like an interstitial beside a vacancy.", "r²SCAN": 4.95, "HSE06": 5.32, "PBEsol": 5.53}, {"member": "Mg", "note": "It's at 2a (0, 0, 0.1874). In r²SCAN the guest has moved 0.8 Å off the site of the C that it replaces, so it isn't a plain substitution.", "r²SCAN": 4.51, "HSE06": 4.46, "PBEsol": 5.27}, {"member": "S", "note": "It's at 2b (0.3333, 0.6667, 0.4381).", "r²SCAN": 1.29, "HSE06": 1.29, "PBEsol": 1.42}, {"member": "Ca", "note": "It's rough in every method, for a reason that its own record gives. It's at 2b (0.3333, 0.6667, 0.4381). In r²SCAN the guest has moved 1.0 Å off the site of the C that it replaces, so it isn't a plain substitution.", "r²SCAN": 5.07, "HSE06": 5.08, "PBEsol": 5.42}, {"member": "Ti", "note": "It's at 2b (0.3333, 0.6667, 0.4381). In r²SCAN the guest has moved 1.6 Å off the site of the C that it replaces, so it isn't a plain substitution, and is more like an interstitial beside a vacancy.", "r²SCAN": 4.44, "HSE06": 4.32, "PBEsol": 4.95}, {"member": "Mn", "note": "It's at 2a (0, 0, 0.1874). In r²SCAN the guest has moved 1.4 Å off the site of the C that it replaces, so it isn't a plain substitution, and is more like an interstitial beside a vacancy.", "r²SCAN": 5.06, "HSE06": 4.88, "PBEsol": 5.89}, {"member": "Fe", "note": "It's at 2a (0, 0, 0.1874). In r²SCAN the guest has moved 1.0 Å off the site of the C that it replaces, so it isn't a plain substitution.", "r²SCAN": 4.39, "HSE06": 4.32}, {"member": "Ni", "note": "It's at 2a (0, 0, 0.1874). In r²SCAN the guest has moved 1.3 Å off the site of the C that it replaces, so it isn't a plain substitution, and is more like an interstitial beside a vacancy.", "r²SCAN": 5.57, "HSE06": 5.35, "PBEsol": 6.01}, {"member": "Ga", "note": "It's at 2b (0.3333, 0.6667, 0.4381).", "r²SCAN": 3.99, "HSE06": 4.0, "PBEsol": 4.37}, {"member": "Ge", "note": "It's rough in every method, for a reason that its own record gives. It's at 2b (0.3333, 0.6667, 0.4381).", "r²SCAN": 5.81, "HSE06": 11.3, "PBEsol": 9.84}, {"member": "Se", "note": "It's at 2b (0.3333, 0.6667, 0.4381).", "r²SCAN": 3.59, "HSE06": 3.56, "PBEsol": 3.91}, {"member": "Y", "note": "It's at 2a (0, 0, 0.1874). In r²SCAN the guest has moved 1.0 Å off the site of the C that it replaces, so it isn't a plain substitution.", "r²SCAN": 7.11, "HSE06": 7.0, "PBEsol": 7.8}, {"member": "Zr", "note": "It's at 2a (0, 0, 0.1874). In r²SCAN the guest has moved 1.0 Å off the site of the C that it replaces, so it isn't a plain substitution.", "r²SCAN": 7.09, "HSE06": 6.85, "PBEsol": 7.28}, {"member": "Nb", "note": "It's at 2a (0, 0, 0.1874). In r²SCAN the guest has moved 1.0 Å off the site of the C that it replaces, so it isn't a plain substitution.", "r²SCAN": 5.7, "HSE06": 5.54, "PBEsol": 6.21}, {"member": "Mo", "note": "It's at 2b (0.3333, 0.6667, 0.4381). In r²SCAN the guest has moved 1.5 Å off the site of the C that it replaces, so it isn't a plain substitution, and is more like an interstitial beside a vacancy.", "r²SCAN": 6.69, "HSE06": 6.43, "PBEsol": 7.16}, {"member": "Pd", "note": "It's at 2b (0.3333, 0.6667, 0.4381).", "r²SCAN": 4.13, "HSE06": 3.98, "PBEsol": 4.29}, {"member": "In", "note": "It's at 2b (0.3333, 0.6667, 0.4381).", "r²SCAN": 5.04, "HSE06": 5.0, "PBEsol": 5.19}, {"member": "Sn", "note": "It's rough in r²SCAN, for a reason that its own record gives. It's at 2b (0.3333, 0.6667, 0.4381).", "r²SCAN": 8.0}, {"member": "Te", "note": "It's at 2a (0, 0, 0.1874).", "r²SCAN": 5.31, "HSE06": 5.23, "PBEsol": 5.62}, {"member": "Ba", "note": "It's at 2b (0.3333, 0.6667, 0.4381).", "r²SCAN": 5.73, "HSE06": 5.65, "PBEsol": 6.63}, {"member": "La", "note": "It's at 2b (0.3333, 0.6667, 0.4381). In r²SCAN the guest has moved 0.7 Å off the site of the C that it replaces, so it isn't a plain substitution.", "r²SCAN": 7.07, "HSE06": 6.97, "PBEsol": 8.41}, {"member": "Gd", "note": "It's at 2a (0, 0, 0.1874). In r²SCAN the guest has moved 1.0 Å off the site of the C that it replaces, so it isn't a plain substitution.", "r²SCAN": 10.5}, {"member": "Er", "note": "It's at 2a (0, 0, 0.1874). In r²SCAN the guest has moved 1.0 Å off the site of the C that it replaces, so it isn't a plain substitution.", "r²SCAN": 9.8, "HSE06": 9.65, "PBEsol": 10.6}, {"member": "Hf", "note": "It's at 2b (0.3333, 0.6667, 0.4381). In r²SCAN the guest has moved 1.5 Å off the site of the C that it replaces, so it isn't a plain substitution, and is more like an interstitial beside a vacancy.", "r²SCAN": 9.47, "HSE06": 9.21, "PBEsol": 9.95}, {"member": "Ta", "note": "It's at 2a (0, 0, 0.1874). In r²SCAN the guest has moved 0.9 Å off the site of the C that it replaces, so it isn't a plain substitution.", "r²SCAN": 9.3, "HSE06": 9.02, "PBEsol": 10.1}, {"member": "W", "note": "It's at 2b (0.3333, 0.6667, 0.4381). In r²SCAN the guest has moved 1.5 Å off the site of the C that it replaces, so it isn't a plain substitution, and is more like an interstitial beside a vacancy.", "r²SCAN": 10.3, "HSE06": 9.97, "PBEsol": 10.8}, {"member": "Pt", "note": "It's at 2a (0, 0, 0.1874).", "r²SCAN": 6.84, "HSE06": 6.75, "PBEsol": 7.19}], "agreement": {"all methods": {"on_each_member's_sign": {"agree": 28, "disagree": 0}, "on_each_pair's_order": {"agree": 356, "disagree": 21, "too_close_to_tell": 1}}, "HSE06 against r²SCAN": {"on_each_member's_sign": {"agree": 28, "disagree": 0}, "on_each_pair's_order": {"agree": 361, "disagree": 16, "too_close_to_tell": 1}, "mean_difference": 0.0968, "mean_absolute_difference_as_percent_of_the_mean_size": 5.8, "mean_absolute_difference_in_changes_between_members_as_percent_of_their_mean_size": 21.0}, "PBEsol against r²SCAN": {"on_each_member's_sign": {"agree": 27, "disagree": 0}, "on_each_pair's_order": {"agree": 337, "disagree": 14}, "mean_difference": 0.61, "mean_absolute_difference_as_percent_of_the_mean_size": 11.0, "mean_absolute_difference_in_changes_between_members_as_percent_of_their_mean_size": 22.5}}}, {"quantity": "the fall in the conductivity, as a mean over directions, at 300 K with 1e20 defects per cm³, in per cent", "methods_and_checks": ["Each value is from VASP's force constants in that method, our T-matrix for one defect, and phono3py's Boltzmann equation, with our own sum over the three lowest branches. HSE06 and PBEsol take part of their force constants from r²SCAN, so the three aren't independent. Scattering by free carriers is left out, and for dopants that give them the measured added resistivity is typically four times r²SCAN's. For other impurities r²SCAN's is typically off by a factor of 1.6, either way. Both missed our pass mark of 1.5. Defects nearly always lower the conductivity, so the tally of signs says little here."], "members": [{"member": "a vacancy, at 2a (0, 0, 0.1874)", "r²SCAN": 57.4, "HSE06": 59.5, "PBEsol": 59.8}, {"member": "a vacancy, at 2b (0.3333, 0.6667, 0.4381)", "r²SCAN": 57.9, "HSE06": 60.0, "PBEsol": 60.1}, {"member": "O", "note": "It's at 2b (0.3333, 0.6667, 0.4381).", "r²SCAN": 44.5, "HSE06": 45.6, "PBEsol": 43.2}, {"member": "Na", "note": "It's rough in HSE06 and PBEsol, for a reason that its own record gives. It's at 2b (0.3333, 0.6667, 0.4381). In r²SCAN the guest has moved 1.2 Å off the site of the C that it replaces, so it isn't a plain substitution, and is more like an interstitial beside a vacancy.", "r²SCAN": 67.1, "HSE06": 70.7, "PBEsol": 69.6}, {"member": "Mg", "note": "It's at 2a (0, 0, 0.1874). In r²SCAN the guest has moved 0.8 Å off the site of the C that it replaces, so it isn't a plain substitution.", "r²SCAN": 65.0, "HSE06": 66.9, "PBEsol": 68.6}, {"member": "S", "note": "It's at 2b (0.3333, 0.6667, 0.4381).", "r²SCAN": 34.7, "HSE06": 36.9, "PBEsol": 37.0}, {"member": "Ca", "note": "It's rough in every method, for a reason that its own record gives. It's at 2b (0.3333, 0.6667, 0.4381). In r²SCAN the guest has moved 1.0 Å off the site of the C that it replaces, so it isn't a plain substitution.", "r²SCAN": 67.6, "HSE06": 69.7, "PBEsol": 69.2}, {"member": "Ti", "note": "It's at 2b (0.3333, 0.6667, 0.4381). In r²SCAN the guest has moved 1.6 Å off the site of the C that it replaces, so it isn't a plain substitution, and is more like an interstitial beside a vacancy.", "r²SCAN": 64.7, "HSE06": 66.2, "PBEsol": 67.3}, {"member": "Mn", "note": "It's at 2a (0, 0, 0.1874). In r²SCAN the guest has moved 1.4 Å off the site of the C that it replaces, so it isn't a plain substitution, and is more like an interstitial beside a vacancy.", "r²SCAN": 67.6, "HSE06": 68.9, "PBEsol": 70.9}, {"member": "Fe", "note": "It's at 2a (0, 0, 0.1874). In r²SCAN the guest has moved 1.0 Å off the site of the C that it replaces, so it isn't a plain substitution.", "r²SCAN": 64.4, "HSE06": 66.2}, {"member": "Ni", "note": "It's at 2a (0, 0, 0.1874). In r²SCAN the guest has moved 1.3 Å off the site of the C that it replaces, so it isn't a plain substitution, and is more like an interstitial beside a vacancy.", "r²SCAN": 69.7, "HSE06": 70.8, "PBEsol": 71.4}, {"member": "Ga", "note": "It's at 2b (0.3333, 0.6667, 0.4381).", "r²SCAN": 62.2, "HSE06": 64.5, "PBEsol": 64.5}, {"member": "Ge", "note": "It's rough in every method, for a reason that its own record gives. It's at 2b (0.3333, 0.6667, 0.4381).", "r²SCAN": 70.5, "HSE06": 83.7, "PBEsol": 80.3}, {"member": "Se", "note": "It's at 2b (0.3333, 0.6667, 0.4381).", "r²SCAN": 59.7, "HSE06": 61.8, "PBEsol": 61.8}, {"member": "Y", "note": "It's at 2a (0, 0, 0.1874). In r²SCAN the guest has moved 1.0 Å off the site of the C that it replaces, so it isn't a plain substitution.", "r²SCAN": 74.6, "HSE06": 76.1, "PBEsol": 76.4}, {"member": "Zr", "note": "It's at 2a (0, 0, 0.1874). In r²SCAN the guest has moved 1.0 Å off the site of the C that it replaces, so it isn't a plain substitution.", "r²SCAN": 74.5, "HSE06": 75.7, "PBEsol": 75.1}, {"member": "Nb", "note": "It's at 2a (0, 0, 0.1874). In r²SCAN the guest has moved 1.0 Å off the site of the C that it replaces, so it isn't a plain substitution.", "r²SCAN": 70.1, "HSE06": 71.5, "PBEsol": 72.0}, {"member": "Mo", "note": "It's at 2b (0.3333, 0.6667, 0.4381). In r²SCAN the guest has moved 1.5 Å off the site of the C that it replaces, so it isn't a plain substitution, and is more like an interstitial beside a vacancy.", "r²SCAN": 73.4, "HSE06": 74.5, "PBEsol": 74.8}, {"member": "Pd", "note": "It's at 2b (0.3333, 0.6667, 0.4381).", "r²SCAN": 63.0, "HSE06": 64.4, "PBEsol": 64.0}, {"member": "In", "note": "It's at 2b (0.3333, 0.6667, 0.4381).", "r²SCAN": 67.5, "HSE06": 69.4, "PBEsol": 68.3}, {"member": "Sn", "note": "It's rough in r²SCAN, for a reason that its own record gives. It's at 2b (0.3333, 0.6667, 0.4381).", "r²SCAN": 76.7}, {"member": "Te", "note": "It's at 2a (0, 0, 0.1874).", "r²SCAN": 68.6, "HSE06": 70.4, "PBEsol": 70.0}, {"member": "Ba", "note": "It's at 2b (0.3333, 0.6667, 0.4381).", "r²SCAN": 70.3, "HSE06": 71.9, "PBEsol": 73.3}, {"member": "La", "note": "It's at 2b (0.3333, 0.6667, 0.4381). In r²SCAN the guest has moved 0.7 Å off the site of the C that it replaces, so it isn't a plain substitution.", "r²SCAN": 74.5, "HSE06": 76.0, "PBEsol": 77.7}, {"member": "Gd", "note": "It's at 2a (0, 0, 0.1874). In r²SCAN the guest has moved 1.0 Å off the site of the C that it replaces, so it isn't a plain substitution.", "r²SCAN": 81.3}, {"member": "Er", "note": "It's at 2a (0, 0, 0.1874). In r²SCAN the guest has moved 1.0 Å off the site of the C that it replaces, so it isn't a plain substitution.", "r²SCAN": 80.2, "HSE06": 81.4, "PBEsol": 81.5}, {"member": "Hf", "note": "It's at 2b (0.3333, 0.6667, 0.4381). In r²SCAN the guest has moved 1.5 Å off the site of the C that it replaces, so it isn't a plain substitution, and is more like an interstitial beside a vacancy.", "r²SCAN": 79.6, "HSE06": 80.7, "PBEsol": 80.5}, {"member": "Ta", "note": "It's at 2a (0, 0, 0.1874). In r²SCAN the guest has moved 0.9 Å off the site of the C that it replaces, so it isn't a plain substitution.", "r²SCAN": 79.3, "HSE06": 80.4, "PBEsol": 80.7}, {"member": "W", "note": "It's at 2b (0.3333, 0.6667, 0.4381). In r²SCAN the guest has moved 1.5 Å off the site of the C that it replaces, so it isn't a plain substitution, and is more like an interstitial beside a vacancy.", "r²SCAN": 80.9, "HSE06": 81.9, "PBEsol": 81.8}, {"member": "Pt", "note": "It's at 2a (0, 0, 0.1874).", "r²SCAN": 73.8, "HSE06": 75.4, "PBEsol": 74.9}], "agreement": {"margin": 1.0, "all methods": {"on_each_member's_sign": {"agree": 28, "disagree": 0}, "on_each_pair's_order": {"agree": 328, "disagree": 10, "too_close_to_tell": 40}}, "HSE06 against r²SCAN": {"on_each_member's_sign": {"agree": 28, "disagree": 0}, "on_each_pair's_order": {"agree": 334, "disagree": 9, "too_close_to_tell": 35}, "mean_difference": 2.06, "mean_absolute_difference_as_percent_of_the_mean_size": 3.1, "mean_absolute_difference_in_changes_between_members_as_percent_of_their_mean_size": 12.8}, "PBEsol against r²SCAN": {"on_each_member's_sign": {"agree": 27, "disagree": 0}, "on_each_pair's_order": {"agree": 309, "disagree": 5, "too_close_to_tell": 37}, "mean_difference": 2.07, "mean_absolute_difference_as_percent_of_the_mean_size": 3.2, "mean_absolute_difference_in_changes_between_members_as_percent_of_their_mean_size": 15.1}}}, {"quantity": "the guest's mean stiffness against being moved alone, as a change in per cent from that of the atom that it replaces", "methods_and_checks": ["Each value is from VASP's force constants in that method, our T-matrix for one defect, and phono3py's Boltzmann equation, with our own sum over the three lowest branches. HSE06 and PBEsol take part of their force constants from r²SCAN, so the three aren't independent. Scattering by free carriers is left out, and for dopants that give them the measured added resistivity is typically four times r²SCAN's. For other impurities r²SCAN's is typically off by a factor of 1.6, either way. Both missed our pass mark of 1.5."], "members": [{"member": "O", "note": "It's at 2b (0.3333, 0.6667, 0.4381).", "r²SCAN": -67.0, "HSE06": -66.0, "PBEsol": -67.0}, {"member": "Na", "note": "It's rough in HSE06 and PBEsol, for a reason that its own record gives. It's at 2b (0.3333, 0.6667, 0.4381). In r²SCAN the guest has moved 1.2 Å off the site of the C that it replaces, so it isn't a plain substitution, and is more like an interstitial beside a vacancy.", "r²SCAN": -61.0, "HSE06": -63.0, "PBEsol": -64.0}, {"member": "Mg", "note": "It's at 2a (0, 0, 0.1874). In r²SCAN the guest has moved 0.8 Å off the site of the C that it replaces, so it isn't a plain substitution.", "r²SCAN": -58.0, "HSE06": -59.0, "PBEsol": -59.0}, {"member": "S", "note": "It's at 2b (0.3333, 0.6667, 0.4381).", "r²SCAN": -22.0, "HSE06": -23.0, "PBEsol": -24.0}, {"member": "Ca", "note": "It's rough in every method, for a reason that its own record gives. It's at 2b (0.3333, 0.6667, 0.4381). In r²SCAN the guest has moved 1.0 Å off the site of the C that it replaces, so it isn't a plain substitution.", "r²SCAN": -44.0, "HSE06": -44.0, "PBEsol": -44.0}, {"member": "Ti", "note": "It's at 2b (0.3333, 0.6667, 0.4381). In r²SCAN the guest has moved 1.6 Å off the site of the C that it replaces, so it isn't a plain substitution, and is more like an interstitial beside a vacancy.", "r²SCAN": 5.0, "HSE06": 5.0, "PBEsol": 6.0}, {"member": "Mn", "note": "It's at 2a (0, 0, 0.1874). In r²SCAN the guest has moved 1.4 Å off the site of the C that it replaces, so it isn't a plain substitution, and is more like an interstitial beside a vacancy.", "r²SCAN": -17.0, "HSE06": -20.0, "PBEsol": -14.0}, {"member": "Fe", "note": "It's at 2a (0, 0, 0.1874). In r²SCAN the guest has moved 1.0 Å off the site of the C that it replaces, so it isn't a plain substitution.", "r²SCAN": -38.0, "HSE06": -42.0}, {"member": "Ni", "note": "It's at 2a (0, 0, 0.1874). In r²SCAN the guest has moved 1.3 Å off the site of the C that it replaces, so it isn't a plain substitution, and is more like an interstitial beside a vacancy.", "r²SCAN": -40.0, "HSE06": -42.0, "PBEsol": -40.0}, {"member": "Ga", "note": "It's at 2b (0.3333, 0.6667, 0.4381).", "r²SCAN": -37.0, "HSE06": -40.0, "PBEsol": -39.0}, {"member": "Ge", "note": "It's rough in every method, for a reason that its own record gives. It's at 2b (0.3333, 0.6667, 0.4381).", "r²SCAN": -24.0, "HSE06": -27.0, "PBEsol": -27.0}, {"member": "Se", "note": "It's at 2b (0.3333, 0.6667, 0.4381).", "r²SCAN": -13.0, "HSE06": -14.0, "PBEsol": -15.0}, {"member": "Y", "note": "It's at 2a (0, 0, 0.1874). In r²SCAN the guest has moved 1.0 Å off the site of the C that it replaces, so it isn't a plain substitution.", "r²SCAN": -10.0, "HSE06": -12.0, "PBEsol": -13.0}, {"member": "Zr", "note": "It's at 2a (0, 0, 0.1874). In r²SCAN the guest has moved 1.0 Å off the site of the C that it replaces, so it isn't a plain substitution.", "r²SCAN": -7.0, "HSE06": -8.0, "PBEsol": -7.0}, {"member": "Nb", "note": "It's at 2a (0, 0, 0.1874). In r²SCAN the guest has moved 1.0 Å off the site of the C that it replaces, so it isn't a plain substitution.", "r²SCAN": -4.0, "HSE06": -5.0, "PBEsol": -5.0}, {"member": "Mo", "note": "It's at 2b (0.3333, 0.6667, 0.4381). In r²SCAN the guest has moved 1.5 Å off the site of the C that it replaces, so it isn't a plain substitution, and is more like an interstitial beside a vacancy.", "r²SCAN": 29.0, "HSE06": 31.0, "PBEsol": 31.0}, {"member": "Pd", "note": "It's at 2b (0.3333, 0.6667, 0.4381).", "r²SCAN": -29.0, "HSE06": -35.0, "PBEsol": -30.0}, {"member": "In", "note": "It's at 2b (0.3333, 0.6667, 0.4381).", "r²SCAN": -31.0, "HSE06": -34.0, "PBEsol": -35.0}, {"member": "Sn", "note": "It's rough in r²SCAN, for a reason that its own record gives. It's at 2b (0.3333, 0.6667, 0.4381).", "r²SCAN": -18.0}, {"member": "Te", "note": "It's at 2a (0, 0, 0.1874).", "r²SCAN": 2.0, "HSE06": 0.0, "PBEsol": -2.0}, {"member": "Ba", "note": "It's at 2b (0.3333, 0.6667, 0.4381).", "r²SCAN": -61.0, "HSE06": -61.0, "PBEsol": -63.0}, {"member": "La", "note": "It's at 2b (0.3333, 0.6667, 0.4381). In r²SCAN the guest has moved 0.7 Å off the site of the C that it replaces, so it isn't a plain substitution.", "r²SCAN": -38.0, "HSE06": -37.0, "PBEsol": -40.0}, {"member": "Gd", "note": "It's at 2a (0, 0, 0.1874). In r²SCAN the guest has moved 1.0 Å off the site of the C that it replaces, so it isn't a plain substitution.", "r²SCAN": -7.0}, {"member": "Er", "note": "It's at 2a (0, 0, 0.1874). In r²SCAN the guest has moved 1.0 Å off the site of the C that it replaces, so it isn't a plain substitution.", "r²SCAN": -10.0, "HSE06": -11.0, "PBEsol": -12.0}, {"member": "Hf", "note": "It's at 2b (0.3333, 0.6667, 0.4381). In r²SCAN the guest has moved 1.5 Å off the site of the C that it replaces, so it isn't a plain substitution, and is more like an interstitial beside a vacancy.", "r²SCAN": 31.0, "HSE06": 30.0, "PBEsol": 31.0}, {"member": "Ta", "note": "It's at 2a (0, 0, 0.1874). In r²SCAN the guest has moved 0.9 Å off the site of the C that it replaces, so it isn't a plain substitution.", "r²SCAN": -3.0, "HSE06": -3.0, "PBEsol": -3.0}, {"member": "W", "note": "It's at 2b (0.3333, 0.6667, 0.4381). In r²SCAN the guest has moved 1.5 Å off the site of the C that it replaces, so it isn't a plain substitution, and is more like an interstitial beside a vacancy.", "r²SCAN": 35.0, "HSE06": 37.0, "PBEsol": 37.0}, {"member": "Pt", "note": "It's at 2a (0, 0, 0.1874).", "r²SCAN": -15.0, "HSE06": -21.0, "PBEsol": -17.0}], "agreement": {"margin": 2.0, "all methods": {"on_each_member's_sign": {"agree": 25, "disagree": 0, "too_close_to_tell": 1}, "on_each_pair's_order": {"agree": 300, "disagree": 0, "too_close_to_tell": 25}}, "HSE06 against r²SCAN": {"on_each_member's_sign": {"agree": 25, "disagree": 0, "too_close_to_tell": 1}, "on_each_pair's_order": {"agree": 305, "disagree": 0, "too_close_to_tell": 20}, "mean_difference": -1.42, "mean_absolute_difference_as_percent_of_the_mean_size": 6.7, "mean_absolute_difference_in_changes_between_members_as_percent_of_their_mean_size": 7.2}, "PBEsol against r²SCAN": {"on_each_member's_sign": {"agree": 24, "disagree": 0, "too_close_to_tell": 1}, "on_each_pair's_order": {"agree": 283, "disagree": 0, "too_close_to_tell": 17}, "mean_difference": -1.04, "mean_absolute_difference_as_percent_of_the_mean_size": 6.1, "mean_absolute_difference_in_changes_between_members_as_percent_of_their_mean_size": 6.4}}}]}